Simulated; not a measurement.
{"fragment": "Rh(hfac)(CO)2", "formula": "RhC7HO4F6", "covered_by": "B*, 37 in the cell, or 23.5 a nm²", "abbreviations": {"hfac": "hexafluoroacetylacetonate, C5HO2F6"}, "face": "Rh(111)", "about": "Part of a network of reactions for the thermal atomic layer deposition of Rh on itself. The slab was cut from the crystal at rev-vdW-DF2's lattice (a = 3.811 Å), and is 6.6 Å thick, with its lowest 50% of atoms held. In rev-vdW-DF2's tests of this slab with Cl, CO and an adatom, a finer k-mesh than the energies' moved an energy of adsorption by up to 0.01 eV (0.6%), a wider cell (where the site was the same) by 0.04 eV (2.1%), and more held layers by 0.06 eV (3.0%), where the percentages are of those energies' mean size. The clean slab has no moment in rev-vdW-DF2, but r²SCAN+rVV10 has a magnetic state that is 3 meV an atom lower, which isn't used.", "method": "Plane-wave PAW DFT in our DFT code. rev-vdW-DF2 made the structures and vibrations, from starts that learned potentials proposed, and r²SCAN+rVV10, optB88-vdW and RPBE are single points on those structures. optB88-vdW is close kin to rev-vdW-DF2, so their agreement shows little. RPBE has no dispersion, so it binds large fragments too weakly, to the slab and to each other. A star marks what is adsorbed. Energies are electronic, with no zero-point energy unless they say so. PET-MAD ran with D3 dispersion. The slab is Rh100, with its lowest 50 atoms held, in a cell of 1.57 nm² by 27.5 Å, with a dipole correction. Its k-mesh is 2×2 shifted for structures and 3×3 for energies, which are extrapolated from a Gaussian smearing of 0.2 eV. Each energy had a search for lower electronic states. rev-vdW-DF2's also tested for a magnet, and the other methods have spin only where it found one. In a bond or a structure the slab's atoms are marked (s) and the layer's (l), and z is from the slab's highest atom under the layer alone. Atoms count as bonded within 1.22 times the sum of their covalent radii plus 0.1 Å, and hollows of different stacking aren't told apart. Wavenumbers are with the slab held still, so by the reduced mass the stretch of a bond to one of its atoms is too low, by up to about half where that atom is much the lighter. The layer is held still too, so the stretch of a heavy atom's bond to one of its light atoms can be several times too low. The layer serves as the surface. Its atoms stay near their places in the lowest arrangement found in which all touch the slab, and none of the slab's moves by over about 1.8 Å. Each energy is taken against that layer alone. Whatever the equation names is added to the whole layer. Whether such a layer would form, or last at a process's temperature, isn't tested here.", "the_layer_alone_in_rev-vdW-DF2": {"copies_by_their_bonds": {"B to 3 Rh": 19, "B to 2 Rh": 11, "B to 1 Rh": 7}, "contacts_of_bonding_length_between_copies": {"B–B": 61}}, "known_errors": ["Against 9 binding energies of H, O and small molecules on Ru, Rh and Ir, derived from measurements, the mean absolute error was 0.33 eV (29% of the mean size) in rev-vdW-DF2, 0.49 (43%) in r²SCAN+rVV10, 0.33 (29%) in optB88-vdW and 0.29 (25%) in RPBE. In rev-vdW-DF2, all of them were too strong. RPBE's error is mostly that of NH₃ and two alkanes, which it binds too weakly or not at all. In rev-vdW-DF2, 7 differences between them of over 0.2 eV (0.61 on average) were 25% off, and 100% had the right sign. So rev-vdW-DF2 missed our pass mark (0.2 eV and 25%, with differences under 50% off and 85% right in sign). Trends between faces are barely tested. No measured case had a halogen, a precursor or a large ligand, or was on Mo or a compound.", "In all 26 whole reactions that were checked against tabulated enthalpies (of metal halides, carbonyls and RuO₄), all four methods put the way from the gaseous precursor to the film too far uphill, by a mean 1.6 to 1.9 eV a molecule (47% to 57% of the mean size). Their spread doesn't show this error, and how it's shared among the steps is unknown.", "That check is of clean faces. Among spectators only two values were checked, water's binding among O on Ru and CO's barrier to burning among O on Rh (with 0.44 of a layer, against the measured 0.5), and the mean absolute error was 0.18 eV (20% of the mean size) in rev-vdW-DF2, 0.33 (37%) in r²SCAN+rVV10, 0.18 (21%) in optB88-vdW and 0.27 (30%) in RPBE. These are too few for a pass.", "A lower arrangement may exist. A fragment that is no step's reactant has seldom had such a start.", "Of 161 random states and tops on covered faces, a search twice as long from another seed found one lower by over 0.1 eV for 29 (18%), by 1.12 eV at most, and only a higher one for 25. It found one for 1 of the 2 that had none.", "In 14 random cases with no spin in the narrower cells, VASP's r²SCAN+rVV10 gave the saddles' heights over their two ends within 0.008 eV of this program's on average (1.0% of their mean size), and 0.04 eV at worst."], "search": "The learned potential PET-MAD relaxed 112 starts, and then 96 changes to the lowest. The starts brought the free molecule down onto the layer, and as that could bond its centre to the surface, 72 more were docked. Another learned potential relaxed the lowest again, with more starts. DFT relaxed 3 of the proposed structures.", "reaction": "Rh(hfac)(CO)2(g) → Rh(hfac)(CO)2*", "its_energy_eV": {"covered": {"rev-vdW-DF2": -3.42, "r²SCAN+rVV10": -3.72, "optB88-vdW": -3.33, "RPBE": -1.24, "range": "2.48 eV, 85% of their mean size (0.39 eV without RPBE)", "signs": "agree"}, "clean": {"rev-vdW-DF2": -3.38, "r²SCAN+rVV10": -4.25, "optB88-vdW": -3.41, "RPBE": -0.41}}, "rise_from_the_clean_face_eV": {"rev-vdW-DF2": -0.04, "r²SCAN+rVV10": 0.54, "optB88-vdW": 0.08, "RPBE": -0.84, "range": "1.38 eV, 368% of their mean size (0.58 eV without RPBE)", "signs": "differ"}, "in_rev-vdW-DF2": {"bonded": "Rh to 2 B; C to 1 B (×3); O to 1 B", "bonded_on_the_clean_face": "Rh to 3 Rh; C to 1 Rh (×5); O to 1 Rh", "bonds_to_the_slab_Å": {"Rh1–B(l)": [2.09, 2.15], "C4–B(l)": [1.56], "C8–B(l)": [1.66], "C10–B(l)": [1.64], "O11–B(l)": [1.4]}, "own_bonds_Å": {"Rh1–C2": 1.9, "C2–O3": 1.15, "Rh1–C4": 2.01, "C4–O5": 1.18, "Rh1–O6": 2.19, "O6–C7": 1.23, "C7–C8": 1.49, "C8–C10": 1.56, "C10–O11": 1.46, "C10–C12": 1.55, "C12–F13": 1.36, "C12–F14": 1.35, "C12–F15": 1.35, "C7–C16": 1.56, "C16–F17": 1.35, "C16–F18": 1.36, "C16–F19": 1.33}, "bader_charge_e": -2.26, "bader_charges_e": {"Rh1": 0.45, "C2": 1.01, "O3": -1.09, "C4": 0.47, "O5": -1.05, "O6": -1.08, "C7": 0.94, "C8": -0.44, "C10": -0.05, "O11": -1.28, "C12": 1.74, "F13": -0.62, "F14": -0.63, "F15": -0.64, "C16": 1.78, "F17": -0.61, "F18": -0.62, "F19": -0.62}, "work_function_eV": {"the_layer_alone": 5.3, "with_it": 5.62}, "structure_Å": "Rh1 0.00 0.00 3.45; C2 -0.56 1.37 4.64; O3 -1.05 2.14 5.33; C4 -1.39 -1.37 3.94; O5 -1.79 -1.80 4.96; O6 1.69 -0.86 4.56; C7 2.88 -0.79 4.28; C8 3.51 -0.18 3.07; H9 4.60 -0.12 3.26; C10 3.10 1.27 2.69; O11 1.67 1.46 2.53; C12 3.45 2.20 3.88; F13 2.83 1.80 5.03; F14 4.78 2.19 4.14; F15 3.07 3.47 3.65; C16 3.86 -1.49 5.27; F17 4.74 -0.59 5.75; F18 4.56 -2.45 4.62; F19 3.21 -2.05 6.29; B(l) -1.36 -1.27 2.38; B(l) -1.28 0.62 1.92; B(l) 3.32 -1.35 1.92; B(l) 3.70 1.74 1.24; B(l) 1.33 1.80 1.22"}, "notes_on_the_results": {"doubts": ["Rh(hfac)(CO)2* moves an atom of the slab or the layer by 1.21 Å, so it doesn't simply lie on the face as that was cut."]}, "run_times": ["a search for a fragment's layers with the learned potential PET-MAD (137 atoms): 9,647 s on 16 vCPUs (Intel Xeon).", "anneals by molecular dynamics, and relaxations with a learned potential, and not DFT (137 atoms): 132 s on one shared H100.", "relaxations with a learned potential, and not DFT, 2 runs (137 to 156 atoms): 2 to 32 s each on one shared H100.", "rev-vdW-DF2 relaxation of a slab in our DFT code, 8 runs (137 to 156 atoms): 223 to 1,464 s each on 16 vCPUs (AMD EPYC, Intel Xeon).", "rev-vdW-DF2 single point on a slab in our DFT code, with a search for lower electronic states, 2 runs (137 atoms): 65 to 3,332 s each on 16 vCPUs (AMD EPYC, Intel Xeon).", "a search for a fragment's poses with the learned potential PET-MAD (156 atoms): 2,707 s on 16 vCPUs (AMD EPYC).", "a run of our DFT code that needed more memory, 2 runs (137 to 156 atoms): 403 to 1,018 s each on 16 vCPUs (AMD EPYC).", "rev-vdW-DF2 single point on a slab in our DFT code, with a search for lower electronic states, 2 runs (137 to 156 atoms): 461 to 590 s each on 32 vCPUs (AMD EPYC).", "r²SCAN+rVV10 single point on a slab in our DFT code, with a search for lower electronic states, 2 runs (137 to 156 atoms): 564 to 591 s each on 16 vCPUs (AMD EPYC, Intel Xeon).", "optB88-vdW single point on a slab in our DFT code, with a search for lower electronic states, 2 runs (137 to 156 atoms): 171 to 504 s each on 16 vCPUs (AMD EPYC, Intel Xeon).", "RPBE single point on a slab in our DFT code, with a search for lower electronic states, 2 runs (137 to 156 atoms): 107 to 116 s each on 16 vCPUs (AMD EPYC).", "rev-vdW-DF2 force constants of an adsorbate by finite differences in our DFT code, 4 runs (156 atoms): 1,293 to 2,623 s each on 16 vCPUs (AMD EPYC, Intel Xeon)."]}